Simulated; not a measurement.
{"formula": "Ag3Sn4Se8", "space_group": "C2/m", "property": "relaxed structure and formation energy", "method": {"name": "r²SCAN+rVV10", "program": "dft"}, "notes": ["A learned potential took the relaxation's first steps, and DFT finished it. No distortion of lower symmetry was looked for, except any that an order of spins or orbitals brings, so the crystal may be unstable against one.", "The values with spin–orbit coupling rest on a further run, with no atom moved. All the others leave it out.", "The hull is built from a list of measured and predicted phases of these elements, in the same method. Most of those were relaxed by a learned potential and then loosely by DFT, which in a few left the potential's cell as it was.", "In our tests the cohesive energies of 22 transition metals missed by 0.4 eV per atom on average, and a compound carries its elements' errors in proportion.", "The states at the Fermi level are averaged over about 0.1 eV.", "A label such as Ag1 counts that element's sites, in the structure's order.", "The formation energy is relative to fcc Ag, grey Sn and trigonal Se.", "Our list of phases has no other structure of this formula, so none was compared."], "values": {"formation_energy_eV_per_atom": -0.335, "energy_above_hull_meV_per_atom": 39, "cohesive_energy_eV_per_atom": 3.33, "band_gap_eV": 0.0, "states_at_fermi_level_per_eV_per_atom": 0.33, "unenhanced_sommerfeld_coefficient_mJ_per_K2_per_mol_of_atoms": 0.79, "density_g_per_cm3": 6.61, "volume_Å3_per_atom": 23.95, "magnetic_order": "none", "formation_energy_with_spin_orbit_eV_per_atom": -0.329, "band_gap_with_spin_orbit_eV": 0.0, "states_at_fermi_level_with_spin_orbit_per_eV_per_atom": 0.34, "dimensions_of_bonding": 3, "is_polar": false, "nearest_neighbours_Å": {"Sn–Se": 2.69, "Ag–Se": 2.78}, "neighbours": {"Ag1 and Ag2": "6 Se at 2.78 to 2.83 Å [AgSe₆ octahedron, angles 86 to 94°]", "Sn1 and Sn3": "6 Se at 2.82 to 2.85 Å [SnSe₆ octahedron]", "Sn2": "6 Se (2 at 2.69, 2 at 2.76 and 2 at 2.81 Å) [SnSe₆ octahedron]", "Se1": "3 Ag (1 at 2.81 and 2 at 2.82 Å) and 3 Sn (2 at 2.82 and 1 at 2.85 Å)", "Se2": "3 Sn (1 at 2.76 and 2 at 2.82 Å) and 2 Ag at 2.82 Å", "Se3": "1 Ag at 2.78 Å and 4 Sn (1 at 2.81, 2 at 2.83 and 1 at 2.85 Å)", "Se4": "2 Sn at 2.69 and 2.84 Å and 3 Ag (1 at 2.80 and 2 at 2.83 Å)"}, "shortest_distances_of_other_pairs_Å": {"Ag–Sn": 3.97, "Sn–Sn": 3.97, "Ag–Ag": 3.99}, "lowest_mixture_of_other_formulas": [{"formula": "AgSnSe2", "space_group": "R-3m", "share_of_atoms": 0.8, "formation_energy_eV_per_atom": -0.357, "structure_is_from": "the Materials Project"}, {"formula": "SnSe2", "space_group": "P-3m1", "share_of_atoms": 0.2, "formation_energy_eV_per_atom": -0.443, "structure_is_from": "the Materials Project"}], "energy_above_that_mixture_meV_per_atom": 39}, "structure": {"cell": {"a": 11.267, "b": 11.316, "c": 7.931, "beta": 134.72}, "sites": [["Ag", "2a", 0, 0, 0], ["Ag", "4e", 0.25, 0.25, 0], ["Sn", "2b", 0, 0.5, 0], ["Sn", "2d", 0, 0.5, 0.5], ["Sn", "4f", 0.25, 0.25, 0.5], ["Se", "4g", 0, 0.2483, 0], ["Se", "4h", 0, 0.2565, 0.5], ["Se", "4i", 0.2471, 0, 0.4938], ["Se", "4i", 0.2597, 0, 0.0227]], "relaxed_in": "r²SCAN+rVV10", "before_relaxation": {"source": "a calculated one from the Alexandria database", "space_group": "C2/m", "cell": {"a": 11.454, "b": 11.45, "c": 8.069, "beta": 134.67}, "sites": [["Ag", "2a", 0, 0, 0], ["Ag", "4e", 0.25, 0.25, 0], ["Sn", "2b", 0, 0.5, 0], ["Sn", "2d", 0, 0.5, 0.5], ["Sn", "4f", 0.25, 0.25, 0.5], ["Se", "4g", 0, 0.2475, 0], ["Se", "4h", 0, 0.258, 0.5], ["Se", "4i", 0.2495, 0, 0.4934], ["Se", "4i", 0.2611, 0, 0.0268]]}}, "notes_on_the_results": {"notes": ["Through its 6 Se, Ag1 shares edges with 4 Ag and 6 Sn, and corners with 6 Sn. Through its 6 Se, Ag2 shares edges with 2 Ag and 8 Sn, and corners with 6 Ag (Ag–Se–Ag 175 to 179°). Through its 6 Se, Sn1 shares edges with 4 Ag and 6 Sn, and corners with 6 Ag. Through its 6 Se, Sn2 shares edges with 6 Ag and 6 Sn. Through its 6 Se, Sn3 shares edges with 6 Ag and 4 Sn, and corners with 6 Sn (Sn–Se–Sn 177 to 179°).", "The relaxed crystal is itself among the listed phases, one from Alexandria.", "No lower state came from starting with parallel spins."], "on_the_method": {"known_error": "On compounds with a large volume per atom in our tests, it missed measured formation enthalpies by 0.06 eV per atom and volumes by 1.7% on average. Its competing phases and elements may have used any of our builds. Put on one zero, their energies agreed within 0.13 meV per atom in nine of ten, but about one magnetic run in fifty ended in another state."}}, "run_times": {"relaxation_and_ground_state": ["The learned potential PET-MAD, first guess at the structure, which DFT may not use (15 atoms): 14 s on 4 vCPUs (AMD EPYC).", "r²SCAN+rVV10 single point (15 atoms, 3×3×3 k-mesh, spin-polarised): 27 s on 4 vCPUs (AMD EPYC).", "r²SCAN+rVV10 single point, 4 runs (15 atoms): from 12 s (5×5×5 k-mesh, light settings) to 24 s (288 k-points) on 16 vCPUs (AMD EPYC), summing to 74 s.", "r²SCAN+rVV10 relaxation (15 atoms, 5×5×5 k-mesh, 5 steps): 26 s on 16 vCPUs (AMD EPYC).", "r²SCAN+rVV10 single point with band energies (15 atoms, 5×5×5 k-mesh, bands at 168 k-points): 35 s on 16 vCPUs (AMD EPYC).", "r²SCAN+rVV10 single point with density of states (15 atoms, 60 k-points, 480-point k-mesh for the density of states): 20 s on 16 vCPUs (AMD EPYC).", "r²SCAN+rVV10+SOC single point with density of states (15 atoms, 60 k-points, 480-point k-mesh for the density of states): 78 s on 16 vCPUs (AMD EPYC).", "Together these used 65 vCPU-minutes."]}}